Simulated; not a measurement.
{"formula": "Tb16B4Br23", "space_group": "C2/m", "property": "surface energy and work function", "of": {"face": "(1 1 -1)", "terminations": ["Br (out of 3 Br), with Br at 0.79 Å, Tb at 1.17 Å, 2 Br (out of 3 Br) at 1.72 Å and Tb at 1.99 Å beneath it as cut", "Br (out of 3 Br), with Br at 0.79 Å, Br at 0.87 Å, Tb at 1.17 Å, 2 Br (out of 3 Br) at 1.72 Å and Tb at 1.99 Å beneath it as cut"]}, "method": {"name": "r²SCAN+rVV10 on a slab", "program": "our DFT code", "known_error": "In our r²SCAN tests on four faces of Fe and Ni, work functions were 0.25 to 1.0 eV too low, and Fe's mean surface energy matched measurement; other magnets' are untested."}, "notes": ["The slab was started in the crystal's magnetic order, and no other was tried at the face.", "The surface stress is rough: in our test on one face of a metal, it went from 0.8 to 1.9 N/m with the mesh and the thickness.", "The cut isn't flat, but goes round some atoms.", "The cut breaks 6.7 Tb–Br (2.91 to 3.05 Å) bonds per nm², for the two new faces together.", "The slab's two sides differ, so its energy and stress are their means, and any pair of numbers is in the order of the terminations.", "The slab is bare and stoichiometric. A learned potential (PET-OMat) chose its cut and starting positions, from which r²SCAN+rVV10 relaxed it, with its middle held. A reconstruction may have been missed, and no other thickness was tried.", "The remaining notes are on the crystal's structure and ground state.", "Tb is calculated as trivalent, with its 4f electrons held in the core, so their moment and levels are left out. Its PAW file is pslibrary's, regenerated with an added f projector that was set by agreement with VASP.", "Without a U, r²SCAN+rVV10 can turn an insulating oxide or halide with moments into a metal.", "r²SCAN+rVV10 can give a metal moments that are too large, or that the real one lacks, and can choose the wrong order."], "caution": "Some of these results are doubtful; see the notes after them.", "values": {"mean_surface_energy_J_per_m2": 0.37, "work_function_eV": [3.45, 3.88], "mean_tensile_surface_stress_averaged_over_directions_N_per_m": 0.1, "outer_atoms_move_out_from_slab_middle_A": [{"Br": -0.08}, {"Br": -0.11}]}, "structure": {"cell": {"a": 17.463, "b": 11.994, "c": 11.891, "beta": 104.07}, "sites": [["Tb", "4i", 0.1859, 0, 0.7249], ["Tb", "4i", 0.4947, 0, 0.8479], ["Tb", "8j", 0.0007, 0.1918, 0.8463], ["Tb", "8j", 0.1499, 0.3496, 0.0625], ["Tb", "8j", 0.1624, 0.3513, 0.3744], ["B", "4g", 0, 0.3292, 0], ["B", "4i", 0.332, 0, 0.7705], ["Br", "2a", 0, 0, 0], ["Br", "4i", 0.0096, 0, 0.6836], ["Br", "4i", 0.3303, 0, 0.1163], ["Br", "4i", 0.3341, 0, 0.4432], ["Br", "8j", 0.0051, 0.3347, 0.6603], ["Br", "8j", 0.1662, 0.1616, 0.225], ["Br", "8j", 0.1677, 0.1704, 0.5552], ["Br", "8j", 0.1711, 0.168, 0.8945]], "relaxed_in": "r²SCAN+rVV10", "starting_structure": "a measured one from the Crystallography Open Database", "slab": {"atoms": 86, "thickness_A": 16.1, "surface_cell": {"a": 10.59, "b": 14.25, "gamma": 84.3}}}, "ground_state": {"method": "r²SCAN+rVV10", "program": "our DFT code", "energy_above_hull_meV_per_atom": 1, "magnetic_order_without_4f_moments": "ferromagnetic", "kind_of_order_is_decided_in_this_method": false}, "notes_on_the_results": {"notes": ["Relaxing moves Br atoms by up to 1.2 Å, so the values are of a face that has rearranged, and may no longer end as it was cut.", "The atoms of so soft a crystal can stay where the learned potential left them, with forces under the limit, so the outer atoms' moves are unsure.", "Another cut of this face gives 0.4 J/m², as the mean of its two sides.", "The remaining notes are on the crystal's structure and ground state.", "The magnetic order is undecided, since a rougher run with opposed spins, which are slight within the atomic spheres, ended near or below parallel spins and wasn't followed up."]}, "run_times": {"this_property": ["The learned potential PET-OMat, first guess at the structure, which DFT may not use (43 atoms): 9 s on 4 vCPUs (Intel Xeon).", "The learned potential PET-OMat, screening and relaxations of candidate slabs, 4 runs: from 2.6 min (at most 96 atoms, 1 face) to 7.4 min (at most 172 atoms, 2 faces) on 16 vCPUs (AMD EPYC), summing to 20 min.", "Our DFT code, r²SCAN+rVV10 relaxation in a fixed cell (43 atoms, 16 k-points, spin-polarised, cell with vacuum, 4 steps): 1.7 min on 16 vCPUs (AMD EPYC).", "Our DFT code, r²SCAN+rVV10 relaxation in a fixed cell, 4 runs (86 atoms, spin-polarised, cell with vacuum): from 13 min (16 k-points, 5 steps) to 24 min (16 k-points, 9 steps) on 32 vCPUs (Intel Xeon), summing to 78 min.", "Our DFT code, r²SCAN+rVV10 single point, 4 runs (43 atoms, spin-polarised): from 1.9 min (36 k-points, cell with vacuum) to 5.2 min (210 k-points) on 16 vCPUs (AMD EPYC), summing to 15 min.", "Our DFT code, r²SCAN+rVV10 single point, 4 runs (86 atoms, spin-polarised, cell with vacuum): from 20 min (24 k-points) to 39 min (30 k-points) on 32 vCPUs (Intel Xeon), summing to 1.8 h.", "Together these used 110 vCPU-hours.", "These runs were for 5 cuts of its faces together."]}}